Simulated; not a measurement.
{"formula": "Ti5PdPt4", "space_group": "P4/mmm", "property": "electric field gradients and quadrupole couplings", "method": {"name": "r²SCAN", "program": "our DFT code", "known_error": "These runs use our DFT code's usual PAW data, as the ground state did."}, "notes": ["The gradients are for atoms at rest. Vzz is the tensor's principal value of largest size. A coupling is the size of eQVzz/h, for the isotope's tabulated quadrupole moment Q (Stone, IAEA, INDC(NDS)-0833, 2021). A site's number counts its element's sites in the structure's order.", "Spin–orbit coupling is left out, which can move the gradients at and beside Pt. In our tests it moved some heavy elements' by next to nothing, and Bi's in Bi₂Se₃ by over half.", "The gradients are those of the magnetic state, whose order, uneven filling of the orbitals or slight distortion can give a site a gradient or an asymmetry that the structure's symmetry forbids. Where it makes a site's atoms differ, the largest is given. An NQR line leaves out the hyperfine field of that order, which would split it.", "The remaining notes are on the crystal's structure and ground state.", "r²SCAN can give a metal moments that are too large, or that the real one lacks, and can choose the wrong order."], "caution": "Some of these results are doubtful; see the notes after them.", "structure": {"cell": {"a": 2.819, "c": 19.363}, "sites": [["Ti", "1a", 0, 0, 0], ["Ti", "2g", 0, 0, 0.2001], ["Ti", "2g", 0, 0, 0.3994], ["Pd", "1d", 0.5, 0.5, 0.5], ["Pt", "2h", 0.5, 0.5, 0.0998], ["Pt", "2h", 0.5, 0.5, 0.3004]], "relaxed_in": "r²SCAN", "starting_structure": "a calculated one from the Alexandria database"}, "values": {"sites": {"Ti1": {"Vzz_1e21_V_per_m2": 0.6, "asymmetry": 0.0, "isotope": "49Ti", "quadrupole_coupling_size_MHz": 3.59, "highest_NQR_line_MHz": 0.769}, "Ti2": {"Vzz_1e21_V_per_m2": 0.47, "asymmetry": 0.0, "isotope": "49Ti", "quadrupole_coupling_size_MHz": 2.83, "highest_NQR_line_MHz": 0.607}, "Ti3": {"Vzz_1e21_V_per_m2": 0.53, "asymmetry": 0.0, "isotope": "49Ti", "quadrupole_coupling_size_MHz": 3.18, "highest_NQR_line_MHz": 0.682}, "Pd": {"Vzz_1e21_V_per_m2": -0.2, "asymmetry": 0.0, "isotope": "105Pd", "quadrupole_coupling_size_MHz": 3.25, "highest_NQR_line_MHz": 0.976}, "Pt1": {"Vzz_1e21_V_per_m2": -6.65, "asymmetry": 0.0, "Vzz_axis": "along c"}, "Pt2": {"Vzz_1e21_V_per_m2": -6.88, "asymmetry": 0.0, "Vzz_axis": "along c"}}}, "ground_state": {"method": "r²SCAN", "program": "our DFT code", "energy_above_hull_meV_per_atom": 22, "magnetic_order": "antiferromagnetic", "kind_of_order_is_decided_in_this_method": false}, "notes_on_the_results": {"notes": ["By Löwdin's projections in our DFT code, Pt1's d orbitals hold 8.91 electrons, and dxy + dx²−y² − (dxz + dyz)/2 − dz² is −0.01, with z along the axis of Vzz; Pt2's d orbitals hold 8.90 electrons, and dxy + dx²−y² − (dxz + dyz)/2 − dz² is 0.00, with z along the axis of Vzz. These counts move charge from anions to cations, so they compare only between sites with like neighbours, and to about 0.03 electron. A positive imbalance makes Vzz more positive, but uneven p orbitals, which aren't counted, often outweigh it.", "The gradient at Pd, Pt1 and Pt2 is what is left of large parts that cancel. In our repeats of gradients over 0.3 × 10²¹ V/m² that passed our other checks, our DFT code's and VASP's sizes differed by over a quarter at 3 of 36 sites of Pd.", "At Ti1, Ti2, Ti3 and Pd, a coarser mesh of k-points may change the gradient by up to a quarter, or by 0.04 × 10²¹ V/m² where it is small.", "We haven't compared a gradient at Pt1 and Pt2 with measurement, so the known error doesn't cover it.", "The remaining notes are on the crystal's structure and ground state.", "The magnetic order is undecided, since the lowest states are too close to rank with confidence."]}, "run_times": {"this_property": ["Our DFT code, r²SCAN single point with electric field gradients (20 atoms, 648 k-points, spin-polarised): 4.5 min on 16 vCPUs (Intel Xeon).", "Our DFT code, r²SCAN single point with electric field gradients on a coarser k-mesh as a check (20 atoms, 324 k-points, spin-polarised): 7.8 min on 4 vCPUs (Intel Xeon).", "Our DFT code, r²SCAN single point (20 atoms, 512 k-points, spin-polarised): 74 s on 16 vCPUs (AMD EPYC).", "Together these used 2.0 vCPU-hours."]}}